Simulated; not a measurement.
{"formula": "Sr3In2Sn3", "space_group": "Cmcm", "property": "plasma frequency and Fermi velocity", "method": {"name": "r²SCAN", "program": "The DFT code and BoltzTraP2 26.3.1", "known_error": "In our tests on 28 metals, its plasma frequencies missed the measured ones by 13% in the median and were mostly too high, most of all in the magnets Fe and FeSn, at 1.7 and 2.6 times the measured."}, "notes": ["BoltzTraP2 interpolated the bands from 3780 irreducible k-points. The sums over the Fermi surface are at 300 K, without spin–orbit coupling. The plasma frequency is Drude's, unscreened. All electrons are taken to have one mean free path λ, which isn't calculated. Correlations that make electrons heavier are left out."], "structure": {"cell": {"a": 4.883, "b": 12.62, "c": 16.504}, "sites": [["Sr", "4c", 0, 0.1621, 0.25], ["Sr", "8f", 0, 0.4343, 0.1104], ["In", "8f", 0, 0.2599, 0.5985], ["Sn", "4c", 0, 0.8727, 0.25], ["Sn", "8f", 0, 0.1213, 0.0487]], "relaxed_in": "r²SCAN", "starting_structure": "a calculated one from the Alexandria database"}, "values": {"plasma_frequency_eV": 1.84, "rms_fermi_velocity_1e5_m_per_s": 3.78, "resistivity_times_mean_free_path_1e-16_ohm_m2": 59.9, "lowest_plasma_frequency_eV": 1.68, "highest_plasma_frequency_eV": 1.92, "resistivity_times_mean_free_path_along_best_axis_1e-16_ohm_m2": 54.9, "resistivity_times_mean_free_path_along_worst_axis_1e-16_ohm_m2": 71.1}, "ground_state": {"method": "r²SCAN", "program": "dft", "energy_above_hull_meV_per_atom": 56, "magnetic_order": "none"}, "notes_on_the_results": {"notes": ["The plasma frequency is 1.92 eV along c, 1.91 along a and 1.68 along b, with a root mean square of 1.84. On their own k-mesh, these sums have 0.29 states per eV and atom at the Fermi level.", "The resistivity times λ is 54.9 × 10⁻¹⁶ Ω m² along a, 56.1 along c and 71.1 along b, with a harmonic mean of 59.9."]}, "run_times": {"this_property": ["r²SCAN single point with band energies, 13 runs (16 atoms, 96 k-points): from 16 s (bands at 40 k-points) to 1.7 min (bands at 1,396 k-points) on 16 vCPUs, summing to 12 min.", "BoltzTraP2, band interpolation and Boltzmann transport, 5 runs (16 atoms, 8 bands): from 2 s (40 irreducible k-points) to 14 s (1,396 irreducible k-points) on 4 vCPUs, summing to 25 s.", "BoltzTraP2, band interpolation and Boltzmann transport (16 atoms, 8 bands, 3,780 irreducible k-points): 42 s on 32 vCPUs (AMD EPYC).", "Together these used 3.6 vCPU-hours."]}}